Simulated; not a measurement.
{"formula": "Ba2Si5N8", "space_group": "Pmn2_1", "property": "point defect", "of": {"defect": "K on Ba's site", "site": ["Ba", "2a", 0, 0.1442, 0.3676]}, "method": {"name": "HSE06 supercell at one k-point, with the atoms held where r²SCAN left them after a search in PBEsol, and corrected for its size", "program": "VASP 6.6.1, with our DFT code for the band gap and the permittivities, and pydefect 0.10.1 for the correction", "known_error": "Only two deep acceptors' levels were checked, which were 0.06 and 0.13 eV deeper than measured; it binds localised holes less deeply than our study in r²SCAN, by up to 2 eV in the widest gaps."}, "notes": ["Charges from +1 to −1 were calculated, in a supercell of 120 atoms whose images lie 11.7 Å apart. There, at one mean-value k-point, away from Γ, VASP relaxed nine defect structures with PBEsol, and then, with r²SCAN, the best at each charge that the defect held. A relaxation stops, often at its first step in the second functional, once it is predicted to gain under 4 meV more in the first or 8 meV in the second, and that gain is counted. One that runs out of steps may have up to 50 meV left. The size correction (after Kumagai and Oba) uses a static permittivity of 10.2 to 12.2 by axis. Of two sites it is on the one that is lowest at a charge of −1, by 0.04 eV in PBEsol. Its other charges were started only there, and on another site its levels may differ.", "Only the nearest neighbours are listed, so longer bonds may be left out.", "The remaining notes are on the crystal's structure and ground state.", "The gap in r²SCAN is typically 20 to 30% too narrow, by our tests."], "caution": "Some of these results are doubtful; see the notes after them.", "values": {"host_band_gap_eV": 4.13, "stable_charges": [0, -1], "further_charges_may_be_stable": true, "transition_levels": [{"charges": "0/-1", "above_valence_band_eV": 0.61, "below_conduction_band_eV": 3.52}]}, "structure": {"cell": {"a": 5.784, "b": 6.968, "c": 9.387}, "sites": [["Ba", "2a", 0, 0.1201, 0], ["Ba", "2a", 0, 0.1442, 0.3676], ["Si", "2a", 0, 0.5804, 0.9072], ["Si", "2a", 0, 0.6001, 0.4712], ["Si", "2a", 0, 0.9475, 0.6903], ["Si", "4b", 0.2493, 0.6639, 0.1887], ["N", "2a", 0, 0.4235, 0.6031], ["N", "2a", 0, 0.5818, 0.0973], ["N", "2a", 0, 0.8014, 0.8386], ["N", "2a", 0, 0.8242, 0.5327], ["N", "4b", 0.2383, 0.0947, 0.6982], ["N", "4b", 0.2469, 0.554, 0.3611]], "relaxed_in": "r²SCAN", "starting_structure": "a calculated one from the Materials Project"}, "ground_state": {"method": "r²SCAN", "program": "our DFT code", "energy_above_hull_meV_per_atom": 0, "magnetic_order": "none"}, "notes_on_the_results": {"notes": ["VASP then ran HSE06 on two of the defect's structures and on the perfect cell, with the atoms held. Those are the states that were stable in r²SCAN or might become so, and the hybrid hasn't tested any other charge. The valence-band top is the perfect cell's highest level, moved by r²SCAN's step from its k-point to the true top, and the gap of 4.1 eV is HSE06's by our DFT code.", "As the Fermi level rises through the gap, the defect's charge goes from 0 to −1. (0/−1) lies 0.61 eV above the valence-band top and 3.52 eV below the conduction-band bottom. No positive state was found to be stable in the gap (but no starting structure put a second hole into the first one's distortion).", "Counting from the valence-band top, the study from r²SCAN's energies, in the same gap, has (0/−1) at 0.88 eV. That study's energy at a charge of 0 isn't plain r²SCAN's, whose self-interaction tends to spread a carrier. The trapped hole's energy is taken from its orbital, as calculated in the same structure without that carrier.", "At a charge of −1, it has 8 N at 2.78 to 3.15 Å, 2 Si at 3.25 to 3.36 Å and 1 Ba at 3.33 Å, where Ba had 8 N at 2.72 to 3.19 Å, 2 Si at 3.32 Å and 1 Ba at 3.45 Å. At a charge of 0, with one unpaired electron and 84% of the atoms' spin on two N, it has 8 N at 2.79 to 3.13 Å and 3 Si at 3.22 to 3.39 Å, where Ba had 8 N at 2.72 to 3.19 Å and 3 Si at 3.32 to 3.40 Å.", "With self-interaction taken out, the study in r²SCAN traps a hole 0.88 eV from the valence-band top, at a charge of 0. Methods can differ by half an eV or more on such a carrier, even on one structure.", "HSE06 often makes so wide a gap too narrow, by a few tenths of an eV or, in the widest, by over 2 eV, so levels may lie further from one edge or both than is given, and one just inside the true gap may be missed."]}, "run_times": {"this_property": ["Our DFT code, r²SCAN single point (30 atoms, 24 k-points): 14 s on 4 vCPUs (AMD EPYC).", "Our DFT code, HSE06 single point with band energies (30 atoms, 18 k-points, bands at 2 k-points): 1.9 min on 16 vCPUs (AMD EPYC).", "Our DFT code, r²SCAN single point with band energies (30 atoms, 75 k-points, bands at 4 k-points): 9 s on 16 vCPUs (AMD EPYC).", "Our DFT code, r²SCAN DFPT Γ-point phonons, permittivity and Born charges with their ground state (30 atoms, 24 k-points, further k-points of its own for the field's response): 82 s on 16 vCPUs (AMD EPYC).", "pydefect, finite-size charge corrections, 18 runs: 3 to 5 s each on 4 vCPUs (AMD EPYC), summing to 67 s.", "Its runs, timed or not, include those on the perfect crystal, and the semilocal search for the defect's structures."]}}